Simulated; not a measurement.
{"formula": "KPbCo2Br8", "space_group": "R-3", "property": "altermagnetism and spin splitting", "method": {"name": "r²SCAN+U+rVV10 (U = 2.3 eV on Co)", "program": "dft", "known_error": "Its classing of a given order agreed with a second analysis for all 137 antiferromagnets in our tests, so it is as sure as the calculated order and structure."}, "notes": ["These values belong to the calculated collinear order, which may well not be the real one, and another order would have others.", "The values leave out spin–orbit coupling.", "The remaining notes are on the crystal's structure and ground state.", "r²SCAN+U+rVV10 can choose the wrong magnetic order, or give one to a crystal that really has none."], "caution": "The crystal's structure or ground state is in some doubt; see the notes after the results.", "structure": {"cell": {"a": 6.757, "c": 28.452}, "sites": [["K", "3a", 0, 0, 0], ["Pb", "3b", 0, 0, 0.5], ["Co", "6c", 0, 0, 0.2523], ["Br", "6c", 0, 0, 0.3348], ["Br", "18f", 0.0199, 0.3654, 0.559]], "relaxed_in": "r²SCAN+U+rVV10 (U = 2.3 eV on Co)", "starting_structure": "a calculated one from the Alexandria database"}, "values": {"is_altermagnet": false, "largest_spin_moment_within_a_sphere_μB": 2.58}, "ground_state": {"method": "r²SCAN+U+rVV10", "program": "dft", "energy_above_hull_meV_per_atom": 110, "magnetic_order": "antiferromagnetic", "kind_of_order_is_decided_in_this_method": false}, "notes_on_the_results": {"notes": ["In the calculated order, spins are opposed in 2/3 of the Co–Co pairs at 6.04 Å and in 2/3 at 6.24 Å. The real crystal's pattern can be another.", "It isn't an altermagnet, since a translation takes one spin's atoms to the other's, which makes the two spins' bands the same at every k-point. None of the orders that were searched is one.", "The remaining notes are on the crystal's structure and ground state.", "The magnetic order is undecided, since the lowest states are too close to rank with confidence.", "In its magnetic order, a distortion strains the crystal by up to 0.3% and shifts atoms by up to 0.02 Å, which is averaged out in the structure that is given.", "The ground state's Fermi level lies about 0.1 eV below a gap of about 2.6 eV, with 2 holes between them for every 24 atoms.", "The crystal comes out as a metal with its U, which suits insulators: a U favours moments, and an order of charges or orbitals that would open a gap can be missed."]}}